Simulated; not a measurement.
{"material": "amorphous Zr₉₄Hf₆ oxide", "nominal_atomic_percent": {"Hf": 2.0, "O": 66.67, "Zr": 31.33}, "how_its_cells_were_made": "The learned potential PET-MAD-S 1.6 cooled 6 melts of about 99 atoms (starting temperature 3500 to 4400 K) at 81 to 230 K/ps, with its pressure corrected to DFT's, to 45% of their starting temperature, and then to 300 K in a few ps. VASP, in r²SCAN+rVV10 without spin, then relaxed each glass's atoms and volume at 0 K. Springs kept the hot anions from pairing. So fast a quench leaves more disorder than a real glass has, and the composition may really crystallise or unmix.", "cell": "Number 2 of 6. One cell's values scatter about the glass's.", "atoms_in_the_cell": {"Hf": 2, "O": 66, "Zr": 31}, "structure": {"method": "A learned potential's quench, last relaxed in r²SCAN+rVV10 by our DFT code.", "cubic_cell_side_angstrom": 10.702, "positions_angstrom": {"Hf": [[6.15, 7.32, 2.94], [7.27, 1.66, 4.98]], "O": [[7.03, 2.64, 6.78], [2.36, 8.62, 2.24], [6.84, 10.39, 0.45], [5.65, 4.0, 0.03], [7.89, 3.5, 9.37], [3.99, 7.3, 3.76], [3.12, 0.17, 8.15], [5.34, 1.81, 1.19], [3.44, 0.28, 2.58], [9.67, 10.47, 3.59], [1.25, 3.45, 1.44], [2.46, 5.57, 7.27], [5.17, 8.4, 1.41], [3.02, 7.71, 10.39], [1.36, 10.6, 0.42], [0.12, 5.22, 8.99], [4.26, 10.16, 10.56], [0.42, 3.06, 7.22], [6.86, 0.67, 3.14], [9.8, 9.44, 0.96], [9.93, 5.08, 1.77], [5.62, 9.59, 8.14], [6.44, 3.44, 4.0], [2.86, 5.05, 10.05], [6.85, 10.59, 6.11], [3.67, 2.66, 7.53], [5.12, 1.71, 5.51], [8.36, 0.7, 8.67], [9.18, 1.15, 6.15], [4.53, 7.25, 6.8], [8.08, 6.77, 10.58], [9.23, 6.09, 4.48], [7.74, 8.49, 2.34], [5.57, 1.74, 9.12], [9.13, 4.37, 6.59], [10.41, 9.26, 6.14], [0.86, 3.11, 4.37], [10.52, 1.96, 9.32], [7.54, 5.92, 2.49], [0.79, 1.15, 2.54], [8.96, 2.46, 3.99], [6.34, 5.16, 6.01], [9.31, 9.01, 8.92], [3.67, 4.52, 4.81], [2.33, 8.28, 8.11], [1.23, 5.72, 4.93], [1.92, 5.83, 1.99], [3.51, 3.09, 2.52], [1.47, 10.23, 4.32], [2.02, 8.06, 5.33], [3.89, 9.86, 5.94], [7.71, 8.23, 6.81], [8.84, 1.18, 0.68], [10.69, 6.97, 0.15], [5.46, 7.03, 9.62], [5.38, 9.4, 3.82], [4.95, 5.71, 2.05], [7.97, 6.02, 8.21], [2.59, 2.18, 10.06], [7.51, 3.32, 1.57], [0.8, 10.42, 8.56], [1.36, 0.97, 6.3], [10.16, 6.8, 6.94], [5.06, 4.82, 8.3], [10.55, 7.94, 3.0], [6.64, 7.33, 4.84]], "Zr": [[6.76, 5.4, 9.64], [5.82, 8.75, 6.0], [9.59, 6.98, 9.06], [1.55, 1.73, 8.22], [9.92, 0.09, 9.97], [5.81, 9.02, 10.05], [3.43, 7.04, 1.54], [8.37, 10.46, 2.13], [5.13, 3.67, 6.13], [8.7, 9.97, 7.11], [1.78, 9.72, 6.65], [7.08, 2.04, 10.61], [4.19, 3.33, 9.45], [5.47, 3.69, 2.22], [4.95, 0.78, 7.37], [8.96, 2.7, 7.75], [2.51, 9.61, 9.71], [5.29, 10.59, 1.98], [3.24, 6.39, 5.5], [8.6, 4.19, 3.0], [0.1, 1.27, 4.62], [0.9, 5.07, 0.26], [2.02, 4.25, 3.37], [9.18, 7.08, 1.67], [0.69, 9.79, 2.31], [7.98, 6.16, 6.14], [3.31, 9.36, 3.99], [3.58, 6.57, 8.67], [2.31, 1.72, 1.38], [0.46, 4.97, 6.87], [10.7, 7.5, 4.94]]}}, "density": {"method": "The volume that VASP's r²SCAN+rVV10 gave after the learned potential's quench.", "known_error": "It was 4% from the measured density (root mean square) in 45 oxide glasses and dense films.", "g_per_cm3": 5.74}, "thermal_conductivity": {"method": "Calculated by the harmonic theory of Allen and Feldman, in r²SCAN+rVV10 without spin, by our plane-wave PAW DFT code. That relaxed the cell's atoms again at its volume, to 0.003 eV/Å, and found its force constants by perturbation theory, at 500 eV and Γ. They were interpolated to 4×4×4 wavevectors, with the long-ranged forces of the Born charges. A mode's diffusivity sums its couplings to the others by the heat flux, and we gave that sum's delta function a Gaussian's standard deviation of 1.1 meV, which is four spacings of the lower half of the modes. The modes have Bose–Einstein statistics, and the structure is frozen at every temperature. Anharmonicity, the long free paths of sound waves, any electrons' heat and a film's interfaces are left out.", "known_error": "It usually reads low, and it failed its check on films. For about 55 bulk oxide glasses at room temperature, it gave a median 0.8 of the measured value, and 0.65 to 1.1 for eight in ten. About a quarter of those were measured as diffusivities, which we multiplied by our own heat capacities. For 19 oxide and nitride films the median was 0.8 too, but that range was 0.5 to 1.6, and it predicted the changes between one laboratory's films no better than assuming none. In–Zn and In–Ga–Zn oxides read 0.45 to 0.75, and no oxide of Hf or Zr could be checked. Other temperatures are nearly unchecked, and the cold values can be much lower still, as Si₃N₄'s was at 100 K.", "at_300_k_w_per_m_k": 1.07, "along_x_y_and_z_at_300_k_w_per_m_k": [1.0, 1.15, 1.06], "by_temperature_w_per_m_k": {"100 K": 0.509, "150 K": 0.733, "200 K": 0.889, "250 K": 0.995, "300 K": 1.07, "400 K": 1.15, "500 K": 1.2, "600 K": 1.23}}, "dielectric_response": {"method": "Perturbation theory in r²SCAN+rVV10 by our DFT code, on a shifted 2×2×2 mesh, with the ions' part from the harmonic modes at Γ. One soft mode can dominate that part in a cell.", "known_error": "These weren't themselves checked against measurements. In 356 oxide cells both constants were a median 2% above those of a method in VASP, whose static constant erred by about 25% against measured oxides. That one was 1.6 to 1.8 times too high for five of nine films with much La or Zr, and only 0.4 to 0.6 of the four highest measured constants, those of Nb₂O₅, SrTa₂O₆, LaLuO₃ and a bismuth borate.", "electronic_dielectric_constant": 4.76, "static_dielectric_constant": 24.9, "mean_born_charges_e": {"Hf": 5.08, "O": -2.6, "Zr": 5.21}}, "notes_on_the_results": {"remarks": ["1 of the 6 melts showed Bragg peaks at first, and ended amorphous only when cooled again, faster."]}, "run_times": ["r²SCAN+rVV10 relaxation, perturbation theory with a field and Allen–Feldman sums in our DFT code (99 atoms): 548 s on 16 vCPUs (AMD EPYC)."]}